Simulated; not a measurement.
{"formula": "Hg4TeS3", "space_group": "Pmn2_1", "property": "surface energy and work function", "of": {"face": "(1 1 0)", "termination": "HgS, with Hg at 0.45 Å beneath it as cut"}, "method": {"name": "r²SCAN+rVV10 on a slab", "program": "dft", "known_error": "In our r²SCAN tests, work functions were 0.2 eV too low on average and up to 0.7 (37 faces of 16 crystals), and five elements' mean surface energies within 21% of measurement; compounds' are untested."}, "notes": ["The surface stress is rough: in our test on one face of a metal, it went from 0.8 to 1.9 N/m with the mesh and the thickness.", "The cut breaks 7.6 Hg–S (2.56 to 2.57 Å) bonds per nm², for the two new faces together.", "The slab is bare and stoichiometric. A learned potential (PET-OMat) chose its cut and starting positions, from which r²SCAN+rVV10 relaxed it, with its middle held. A reconstruction may have been missed, and no other thickness was tried.", "The values leave out spin–orbit coupling."], "caution": "Some of these results are doubtful; see the notes after them.", "values": {"surface_energy_J_per_m2": 0.27, "work_function_eV": null, "tensile_surface_stress_averaged_over_directions_N_per_m": -0.1, "outer_atoms_move_out_from_slab_middle_A": {"S": 0.04, "Hg": -0.47}}, "structure": {"cell": {"a": 8.534, "b": 7.395, "c": 7.014}, "sites": [["Hg", "2a", 0, 0.1493, 0], ["Hg", "2a", 0, 0.8071, 0.4663], ["Hg", "4b", 0.2368, 0.656, 0.9555], ["Te", "2a", 0, 0.1641, 0.5985], ["S", "2a", 0, 0.8191, 0.0993], ["S", "4b", 0.2459, 0.3345, 0.0929]], "relaxed_in": "r²SCAN+rVV10", "starting_structure": "a calculated one from the Alexandria database", "slab": {"atoms": 32, "thickness_A": 11.2, "surface_cell": {"a": 7.01, "b": 11.29, "gamma": 90.0}}}, "ground_state": {"method": "r²SCAN+rVV10", "program": "dft", "energy_above_hull_meV_per_atom": 46, "magnetic_order": "none"}, "notes_on_the_results": {"notes": ["The crystal has next to no gap, but the slab has one of 1.05 eV, and its Fermi level is taken at the middle of that. So its levels are unreliable, and aren't given as values.", "Relaxing moves Hg atoms by up to 1.5 Å, so the values are of a face that has rearranged, and may no longer end as it was cut.", "The atoms of so soft a crystal can stay where the learned potential left them, with forces under the limit, so the outer atoms' moves are unsure.", "Another cut of this face gives 0.28 J/m².", "The remaining notes are on the crystal's structure and ground state.", "The ground state's bands, in r²SCAN+rVV10, touch or overlap only slightly, and that functional can close a real gap."]}, "run_times": {"this_property": ["The learned potential PET-OMat, first guess at the structure, which DFT may not use (16 atoms): 9 s on 4 vCPUs (AMD EPYC).", "The learned potential PET-OMat, screening and relaxations of candidate slabs, 3 runs (at most 112 atoms): from 65 s (1 face) to 6.2 min (13 faces) on 16 vCPUs, summing to 8.7 min.", "r²SCAN+rVV10 relaxation in a fixed cell, 5 runs (32 atoms, cell with vacuum): from 64 s (30 k-points, 5 steps) to 2.3 min (24 k-points, 8 steps) on 16 vCPUs (AMD EPYC), summing to 8.4 min.", "r²SCAN+rVV10 single point, 8 runs: from 39 s (16 atoms, 504 k-points) to 1.9 min (32 atoms, 64 k-points, cell with vacuum) on 16 vCPUs (AMD EPYC), summing to 8.6 min.", "r²SCAN+rVV10 single point with band energies, 5 runs (32 atoms, cell with vacuum): from 84 s (56 k-points, bands at 16 k-points) to 2.5 min (64 k-points, bands at 20 k-points) on 16 vCPUs (AMD EPYC), summing to 8.9 min.", "Together these used 9.2 vCPU-hours.", "These runs were for 5 cuts of its faces together."]}}